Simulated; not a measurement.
{"formula": "La2YMg5", "space_group": "I4/mmm", "property": "relaxed structure and formation energy", "method": {"name": "r²SCAN", "program": "dft", "known_error": "On alloys and other crystals with few anions or none in our tests, it missed measured formation enthalpies by 0.05 eV per atom and volumes by 1.5% on average. Its competing phases and elements may have used any of our builds. Put on one zero, their energies agreed within 0.13 meV per atom in nine of ten, but about one magnetic run in fifty ended in another state."}, "notes": ["A learned potential took the relaxation's first steps, and DFT finished it. No distortion of lower symmetry was looked for, except any that an order of spins or orbitals brings, so the crystal may be unstable against one.", "The hull is built from a list of measured and predicted phases of these elements, in the same method. Most of those were relaxed by a learned potential and then loosely by DFT, which in a few left the potential's cell as it was.", "In our tests the cohesive energies of 22 transition metals missed by 0.4 eV per atom on average, and a compound carries its elements' errors in proportion.", "The states at the Fermi level are averaged over about 0.1 eV.", "A label such as Mg1 counts that element's sites, in the structure's order.", "The formation energy is relative to double hcp La, hcp Y (ferromagnetic in r²SCAN, unlike the real metal; the moments lower that metal by about 40 meV per Y atom) and hcp Mg.", "Our list of phases has no other structure of this formula, so none was compared."], "caution": "Some of these results are doubtful; see the notes after them.", "structure": {"cell": {"a": 5.203, "c": 16.545}, "sites": [["La", "4e", 0, 0, 0.2615], ["Y", "2a", 0, 0, 0], ["Mg", "2b", 0, 0, 0.5], ["Mg", "8g", 0, 0.5, 0.1113]], "relaxed_in": "r²SCAN", "before_relaxation": {"source": "a calculated one from the Alexandria database", "space_group": "I4/mmm", "cell": {"a": 5.243, "c": 16.269}, "sites": [["La", "4e", 0, 0, 0.2603], ["Y", "2a", 0, 0, 0], ["Mg", "2b", 0, 0, 0.5], ["Mg", "8g", 0, 0.5, 0.1119]]}}, "values": {"formation_energy_eV_per_atom": -0.095, "energy_above_hull_meV_per_atom": 46, "cohesive_energy_eV_per_atom": 2.66, "band_gap_eV": 0.0, "states_at_fermi_level_per_eV_per_atom": 0.84, "unenhanced_sommerfeld_coefficient_mJ_per_K2_per_mol_of_atoms": 1.97, "density_g_per_cm3": 3.62, "volume_Å3_per_atom": 27.99, "magnetic_order": "ferromagnetic", "kind_of_order_is_decided_in_this_method": false, "net_moment_μB_per_formula_unit": 0.39, "dimensions_of_bonding": 3, "is_polar": false, "nearest_neighbours_Å": {"Mg–Mg": 3.19, "Y–Mg": 3.19, "La–Mg": 3.35}, "neighbours": {"La": "8 Mg (4 at 3.35 and 4 at 3.60 Å) and 4 La at 3.70 Å", "Y": "12 Mg (8 at 3.19 and 4 at 3.68 Å) [distorted cuboctahedron]", "Mg1": "8 Mg at 3.19 Å and 4 Y at 3.68 Å", "Mg2": "2 Y at 3.19 Å, 7 Mg (2 at 3.19 and 5 at 3.68 Å) and 4 La (2 at 3.35 and 2 at 3.60 Å)"}, "lowest_mixture_of_other_formulas": [{"formula": "LaMg2", "space_group": "Fd-3m", "share_of_atoms": 0.75, "formation_energy_eV_per_atom": -0.15, "structure_is_from": "the Materials Project"}, {"formula": "YMg", "space_group": "Pm-3m", "share_of_atoms": 0.25, "formation_energy_eV_per_atom": -0.112, "structure_is_from": "the Materials Project"}], "energy_above_that_mixture_meV_per_atom": 46}, "notes_on_the_results": {"notes": ["The magnetic order is undecided, since the lowest states are too close to rank with confidence. DFT often gives a metal weak moments that the real one lacks, so this one's may not be real."]}, "run_times": {"relaxation_and_ground_state": ["The learned potential PET-MAD, first guess at the structure, which DFT may not use (8 atoms): 13 s on 4 vCPUs (Intel Xeon).", "r²SCAN single point, 9 runs (8 atoms): from 8 s (147 k-points, light settings) to 29 s (392 k-points, spin-polarised) on 4 vCPUs (AMD EPYC), summing to 2.3 min.", "r²SCAN single point, 3 runs (16 atoms, spin-polarised, light settings): from 14 s (100 k-points) to 24 s (128 k-points) on 16 vCPUs (AMD EPYC), summing to 60 s.", "r²SCAN relaxation (8 atoms, 200 k-points, spin-polarised, 6 steps): 15 s on 16 vCPUs (AMD EPYC).", "r²SCAN single point with band energies (8 atoms, 392 k-points, bands at 111 k-points, spin-polarised): 16 s on 16 vCPUs (AMD EPYC).", "Together these used 34 vCPU-minutes."]}}